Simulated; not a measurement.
{"formula": "La10Si8O3", "space_group": "P6/mmm", "property": "dilute substitutional solute", "of": {"solute": "Y"}, "method": {"name": "r²SCAN supercell, relaxed in a fixed cell and corrected for its strain", "program": "dft", "known_error": "In pure non-magnetic metals, plain r²SCAN missed 22 measured heats of solution by 0.13 eV on average and up to 0.5, 32 changes of volume by 0.6 Å³ and up to 3.8, with transition metals' the worst, and 18 bindings with a vacancy by 0.07 eV and up to 0.2, and all three heats at saturation were 0.3 to 0.7 eV too high; no compound was checked."}, "notes": ["One atom of Y took the place of one of La or Si or O in a supercell of 63 atoms that repeats every 11.0 Å, and the atoms were relaxed in the fixed cell. Each of six unlike sites was calculated.", "An element's sites are numbered in the order in which the structure lists them."], "values": {"replaces": "La", "site": ["La", "3g", 0.5, 0, 0.5], "heat_of_solution_from_its_element_eV": -1.64, "chemical_potential_of_the_replaced_atom_for_that_heat_from_its_element_eV": -0.99, "heat_of_solution_at_saturation_eV": -0.18, "change_of_volume_Å3_per_solute_atom": -10.3}, "structure": {"cell": {"a": 10.982, "c": 4.679}, "sites": [["La", "1a", 0, 0, 0], ["La", "3g", 0.5, 0, 0.5], ["La", "6l", 0.2097, 0.4194, 0], ["Si", "2d", "1/3", "2/3", 0.5], ["Si", "6k", 0.2172, 0, 0.5], ["O", "3f", 0.5, 0, 0]], "relaxed_in": "r²SCAN", "starting_structure": "a measured one from the Crystallography Open Database"}, "ground_state": {"method": "r²SCAN", "program": "dft", "energy_above_hull_meV_per_atom": 8, "magnetic_order": "none"}, "notes_on_the_results": {"notes": ["Its heat of solution on La2 is −1.64 eV, counted from hcp Y (space group P6_3/mmc, ferromagnetic in r²SCAN, unlike the real metal; the moments lower that metal by about 40 meV per Y atom), so dissolving it gives off heat. That is for the growth of the host that favours the solute most, with a chemical potential, counted from the element at 0 K, of −0.99 eV for La, in equilibrium with solid LaSi from the Materials Project and solid La₃Si₄ from Alexandria. The heat would be −0.66 eV on La3, −0.36 eV on La1, 2.41 eV on Si2, 3.27 eV on Si1 and 3.49 eV on O, in the growth that favours each. So those differences needn't be site preferences. The Y prefers the site of La2 to that of Si2 by 4.56 eV where the host is grown poorest in La, and the site of La2 to that of Si2 by 3.54 eV where it is poorest in Si or O. At saturation the heat on La2 is −0.18 eV, with chemical potentials, counted from the elements at 0 K, of −0.96 eV for Y and −0.48 eV for La, in equilibrium with solid La₂O₃ from the Materials Project and solid Y₂O₃ from the Materials Project. With little or no cost even then, it may dissolve far beyond the dilute limit, or form a compound that isn't listed.", "With the Y on La2, relaxing moves the nearest atoms: 2 O by 0.09 Å inwards. The Y stays on the site, and as nearest neighbours has 2 O at 2.25 Å. By the cell's stress and the host's bulk modulus, each atom of Y would shrink the crystal by 10.3 Å³, or 44% of a mean atom's volume. For the fixed cell's strain, 0.01 eV has been taken off its energy there. The solute is set against the supercell relaxed without it, which lies 0.07 eV under the undistorted crystal. This state has no moments, and no run started with one on the solute.", "On La3 the Y would change the volume by −4.5 Å³, and has 2 O at 2.32 to 3.52 Å and 6 Si at 3.12 to 3.27 Å. On La1 it would change the volume by −6.4 Å³, and has 12 Si at 3.31 Å and 6 La at 3.95 to 4.01 Å. On Si2 it would change the volume by +18.8 Å³, and has 2 Si at 2.70 Å and 1 La at 2.98 Å. On Si1 it would change the volume by +10.6 Å³, and has 9 La at 3.02 to 3.60 Å. On O it would change the volume by +19.5 Å³, ends 1.35 Å off the site, and has 4 La at 2.63 to 2.74 Å and 2 Si at 2.91 Å.", "No site between the atoms was calculated. Each cell was relaxed again after the Y had been pushed 0.3 Å off its place, so that no symmetry could hold it. That lowered the cell's energy by 0.08 eV for the lone Y on La2, 0.09 eV for the lone Y on La3, 0.08 eV for the lone Y on La1, 0.08 eV for the lone Y on Si2, 0.11 eV for the lone Y on Si1 and 1.99 eV for the lone Y on O, and the results above are for those forms. A lower form may still have been missed. Zero-point motion and the entropy of vibrations are left out."]}, "run_times": {"this_property": ["Choice of a supercell: 3 s on 16 vCPUs (AMD EPYC).", "r²SCAN single point, 24 runs: from 15 s (21 atoms, 324 k-points) to 6.8 min (63 atoms, 108 k-points) on 16 vCPUs (AMD EPYC), summing to 81 min.", "r²SCAN relaxation in a fixed cell, 24 runs (63 atoms, 18 k-points): from 28 s (5 steps) to 3.6 min (10 steps) on 16 vCPUs, summing to 42 min.", "Together these used 33 vCPU-hours.", "Its runs, timed or not, include those on the perfect crystal, but not any shared ones behind its elements' energies and its competing phases."]}}